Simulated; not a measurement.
{"formula": "GeSe", "space_group": "Fm-3m", "property": "core-level binding energy in X-ray photoemission", "of": {"line": "Se 3d5/2"}, "method": {"name": "HSE06 without the valence electrons' spin–orbit coupling, with a core electron taken out of one atom in a supercell of 32 atoms, and the valence electrons relaxed (ΔSCF)", "program": "The DFT code for the core holes in HSE06, with its own PAW data, and the DFT code for the rest", "known_error": "In our tests without moments, this calculation in HSE06 put 15 measured lines of elements past Ti too low by 0.4 to 2.8 eV, so only differences between one element's crystals should be set against measurements. None of those tests took the electron out of a crystal that is treated as having no gap, as is done here."}, "notes": ["The energies are the calculation's own, with no measured line to set their scale. In the supercell, the DFT code's search for a lower state of the electrons was off. Satellites, vibrations and surfaces are left out.", "The remaining notes are on the crystal's structure and ground state.", "A real form can lie above another if it is made at high pressure or temperature. DFT can also misrank two forms, as r²SCAN puts rutile above anatase, and hcp Co above bcc."], "caution": "The crystal's structure or ground state is in some doubt; see the notes after the results.", "values": {"binding_energy_from_the_fermi_level_eV": 53.74, "counted_from": "the Fermi level"}, "structure": {"cell": {"a": 5.619}, "sites": [["Ge", "4a", 0, 0, 0], ["Se", "4b", 0.5, 0.5, 0.5]], "relaxed_in": "r²SCAN", "starting_structure": "a calculated one from the Materials Project"}, "ground_state": {"method": "r²SCAN", "program": "dft", "energy_above_hull_meV_per_atom": 100, "magnetic_order": "none"}, "notes_on_the_results": {"notes": ["The same calculation in plain r²SCAN gives 54.79 eV. Part of that difference is the core's own, and alike in all of the element's crystals.", "In rigid bands the hole's electron would lie 0.50 eV above the Fermi level on average, so it was taken out of the supercell. The charged supercell's potential is aligned by the far atoms, with no other correction for its images. The crystal may not screen that charge fully, which would leave the energy a little too low. We haven't tested the supercell's size in HSE06. In HSE06 its levels on this calculation's k-points leave a gap of 0.2 eV. The Fermi level's place within it is set by the smearing, so an energy that is counted from it is uncertain by up to that much.", "With the hole, the DFT code held the valence electrons' net moment at zero.", "The remaining notes are on the crystal's structure and ground state.", "Another structure of this formula, one from Alexandria in space group R-3m, whose strongest bonds, judged by their lengths, form layers, lies 97 meV per atom below the crystal.", "The ground state's bands, in r²SCAN, touch or overlap only slightly, and that functional can close a real gap."]}, "run_times": {"this_property": ["HSE06 single point (2 atoms, 8×8×8 k-mesh): 6 s on 16 vCPUs (AMD EPYC).", "r²SCAN single point (2 atoms, 8×8×8 k-mesh): 5 s on 4 vCPUs (Intel Xeon).", "HSE06 ΔSCF core-level binding energy from a ground state and a spin-polarised core-hole run (32 atoms, 32 k-points): 8.0 min on 16 vCPUs (Intel Xeon).", "r²SCAN ΔSCF core-level binding energy from a ground state and a spin-polarised core-hole run (32 atoms, 32 k-points): 86 s on 16 vCPUs (Intel Xeon).", "Together these used 2.5 vCPU-hours."]}}